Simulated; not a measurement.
{"formula": "FeCu5", "space_group": "Amm2", "property": "orbital make-up of the electronic states", "method": {"name": "r²SCAN, with Löwdin's projections of the states", "program": "our DFT code", "known_error": "In our tests on 61 crystals, our DFT code and VASP agreed within 0.05 eV on a centre and 1 point on a share nine times in ten, but another choice of orbitals often changes a share by 10 to 60% of itself, and typically moves a centre by 0.1 eV, or by 0.3 for an early metal's d and 0.7 for a metal's p."}, "notes": ["Our DFT code projects the states on free atoms' orbitals, made orthogonal by Löwdin's method, and our own script averages over energy, so counts and shares are approximate.", "A shell's centre is the mean energy of the middle 80% of its filled states, over all its element's atoms, and its marks are the means around their 10% and 90% points. Its count includes its share of the bonds, so a formally empty shell has one too.", "Energies are from the Fermi level, and states are counted down to −12 eV. A shell may have gaps between its marks, so its centre is a mean and needn't be a level. Weight in a distant band can pull a mark far out, and the centre too.", "Densities of states are of both spins, and are converged to about 5%, except beside narrow peaks and in dips. Those at the Fermi level are averaged over about 0.1 eV, so beside a steep edge they take in its tail.", "The remaining notes are on the crystal's structure and ground state.", "r²SCAN puts the magnetic metals Cr, Fe and Co too low in energy beside many of their compounds, so one that has been made can seem unstable, most of all where that element is among its competing phases.", "r²SCAN can give a metal moments that are too large, or that the real one lacks, and can choose the wrong order."], "caution": "Some of these results are doubtful; see the notes after them.", "values": {"filled_shells": {"Fe 3d": {"electrons_per_atom": 6.7, "centre_eV": -3.13, "lower_mark_eV": -5.2, "upper_mark_eV": -0.7}, "Cu 3d": {"electrons_per_atom": 9.8, "centre_eV": -3.12, "lower_mark_eV": -4.7, "upper_mark_eV": -1.9}}, "states_at_the_fermi_level_per_eV_per_atom": 0.49, "mean_states_per_eV_per_atom_in_ranges_from_the_fermi_level": {"−1.5 to 0 eV": 0.49, "−0.3 to 0 eV": 0.48, "0 to 0.3 eV": 0.47, "0 to 1.5 eV": 0.46}, "shares_at_the_fermi_level_percent": {"Fe 3d": 39, "Cu 3d": 21, "the rest": 41}, "states_at_the_fermi_level_per_eV_per_atom_of_its_element": {"Fe 3d": 1.14, "Cu 3d": 0.12}}, "structure": {"cell": {"a": 4.189, "b": 2.495, "c": 13.321}, "sites": [["Fe", "2a", 0, 0, 0], ["Cu", "2a", 0, 0, 0.3322], ["Cu", "2a", 0, 0, 0.6674], ["Cu", "2b", 0.5, 0, 0.1082], ["Cu", "2b", 0.5, 0, 0.44], ["Cu", "2b", 0.5, 0, 0.7746]], "relaxed_in": "r²SCAN", "starting_structure": "a calculated one from the Alexandria database"}, "ground_state": {"method": "r²SCAN", "program": "our DFT code", "energy_above_hull_meV_per_atom": 98, "magnetic_order": "antiferromagnetic"}, "notes_on_the_results": {"notes": ["Within 1.5 eV of the Fermi level the density of states, per eV and atom and averaged over about 0.1 eV, is highest (0.59) at +0.65 eV. Within 1.5 eV of the Fermi level it is lowest (0.33) at +1.20 eV.", "The rest of the states lies in shells that aren't named, such as most elements' outer s, or in no orbital, as between the atoms. At the Fermi level it is so large that the named shells are a poor description. Most metals' empty p shells aren't projected on, so their neighbours' counts and shares take in part of that weight."]}, "run_times": {"this_property": ["Our DFT code, r²SCAN single point with density of states (12 atoms, 378 k-points, 2,080-point k-mesh for the density of states, spin-polarised): 74 s on 16 vCPUs (AMD EPYC)."]}}